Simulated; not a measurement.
{"series": "Binding of C₂O₄²⁻, to give Cu(II) with n × oxalate, at a net charge of +2 − 2n", "what_changes": "the number of ligands, n", "about": "These values are gathered from the members' own records, and the series may have further members that aren't given here. A pair of members is compared in the methods that have both. The methods disagree on it if two put it in opposite orders, each by more than any stated margin, and it's otherwise too close to tell if one is within that margin. Signs are counted likewise. A percentage is null where the mean size is within the margin. Agreement between methods doesn't show that they're right.", "quantities": [{"quantity": "log₁₀ K of binding, with 12 outer waters", "methods_and_checks": ["Single points in def2-TZVPD and SMD water, with any CCSD(T) in a local approximation (DLPNO) and near its basis limit, on B3LYP-D4's structures and vibrations of the lowest forms that a learned potential proposed, at 25 °C. Any CCSD(T) has ωB97M-V's outer waters. All methods share their arrangements, which scatter by about 6 kJ/mol a solute, so small differences between members may be chance. Against 553 binding constants that were measured, or follow from measured constants, ωB97M-V's values with 12 outer waters were 2.5 powers of ten off on average (50% of their mean size), with a mean error of +1.8. The other methods' average misses were: PBE0-D3(BJ) 3.3, r²SCAN-D4 2.9, CCSD(T) 2.5 (on 131). Between like-charged cases that differ only in the ion or the ligand, the 2741 changes were off by 67% of their measured mean size, and 92% of the 1754 of a power of ten or more had the right sign. Within one oxidation state, the 2708 changes were off by 67% of their measured mean size, and 92% of the 1736 of a power of ten or more had the right sign. The check of ωB97M-V, whose marks were 2 powers of ten, 50% and 85%, was missed."], "members": [{"member": "n = 1", "note": "[Cu(H₂O)₆]²⁺ + C₂O₄²⁻ ⇌ [Cu(C₂O₄)(H₂O)₄] + 2 H₂O.", "ωB97M-V": 10.4, "PBE0-D3(BJ)": 11.2, "r²SCAN-D4": 11.5}, {"member": "n = 2", "note": "[Cu(C₂O₄)(H₂O)₄] + C₂O₄²⁻ ⇌ [Cu(C₂O₄)₂(H₂O)]²⁻ + 3 H₂O.", "ωB97M-V": 3.8, "PBE0-D3(BJ)": 5.8, "r²SCAN-D4": 4.9}], "agreement": {"margin": 0.5, "all methods": {"on_each_member's_sign": {"agree": 2, "disagree": 0}, "on_each_pair's_order": {"agree": 1, "disagree": 0}}, "PBE0-D3(BJ) against ωB97M-V": {"on_each_member's_sign": {"agree": 2, "disagree": 0}, "on_each_pair's_order": {"agree": 1, "disagree": 0}, "mean_difference": 1.4, "mean_absolute_difference_as_percent_of_the_mean_size": 19.7, "mean_absolute_difference_in_changes_between_members_as_percent_of_their_mean_size": 18.2}, "r²SCAN-D4 against ωB97M-V": {"on_each_member's_sign": {"agree": 2, "disagree": 0}, "on_each_pair's_order": {"agree": 1, "disagree": 0}, "mean_difference": 1.1, "mean_absolute_difference_as_percent_of_the_mean_size": 15.5, "mean_absolute_difference_in_changes_between_members_as_percent_of_their_mean_size": 0.0}}}, {"quantity": "log₁₀ K of binding, with no outer waters", "methods_and_checks": ["Single points in def2-TZVPD and SMD water, with any CCSD(T) in a local approximation (DLPNO) and near its basis limit, on B3LYP-D4's structures and vibrations of the lowest forms that a learned potential proposed, at 25 °C. Each species' form was chosen by ωB97M-V, allowing for outer waters, and so needn't be its lowest without them, or in another method. Against 553 binding constants that were measured, or follow from measured constants, ωB97M-V's values with no outer waters were 9.3 powers of ten off on average (185% of their mean size), with a mean error of +9.3. The other methods' average misses were: PBE0-D3(BJ) 10.0, r²SCAN-D4 10.1, LC-ωPBE-D3(BJ) 10.4, CCSD(T) 9.1 (on 188). Between like-charged cases that differ only in the ion or the ligand, the 2741 changes were off by 121% of their measured mean size, and 93% of the 1754 of a power of ten or more had the right sign. Within one oxidation state, the 2708 changes were off by 120% of their measured mean size, and 93% of the 1736 of a power of ten or more had the right sign. The check of ωB97M-V, whose marks were 2 powers of ten, 50% and 85%, was missed."], "members": [{"member": "n = 1", "note": "[Cu(H₂O)₆]²⁺ + C₂O₄²⁻ ⇌ [Cu(C₂O₄)(H₂O)₄] + 2 H₂O.", "ωB97M-V": 18.5, "PBE0-D3(BJ)": 18.7, "r²SCAN-D4": 20.6, "LC-ωPBE-D3(BJ)": 19.5}, {"member": "n = 2", "note": "[Cu(C₂O₄)(H₂O)₄] + C₂O₄²⁻ ⇌ [Cu(C₂O₄)₂(H₂O)]²⁻ + 3 H₂O.", "ωB97M-V": 14.2, "PBE0-D3(BJ)": 14.7, "r²SCAN-D4": 15.0, "LC-ωPBE-D3(BJ)": 15.8}], "agreement": {"margin": 0.5, "all methods": {"on_each_member's_sign": {"agree": 2, "disagree": 0}, "on_each_pair's_order": {"agree": 1, "disagree": 0}}, "PBE0-D3(BJ) against ωB97M-V": {"on_each_member's_sign": {"agree": 2, "disagree": 0}, "on_each_pair's_order": {"agree": 1, "disagree": 0}, "mean_difference": 0.35, "mean_absolute_difference_as_percent_of_the_mean_size": 2.1, "mean_absolute_difference_in_changes_between_members_as_percent_of_their_mean_size": 7.0}, "r²SCAN-D4 against ωB97M-V": {"on_each_member's_sign": {"agree": 2, "disagree": 0}, "on_each_pair's_order": {"agree": 1, "disagree": 0}, "mean_difference": 1.45, "mean_absolute_difference_as_percent_of_the_mean_size": 8.9, "mean_absolute_difference_in_changes_between_members_as_percent_of_their_mean_size": 30.2}, "LC-ωPBE-D3(BJ) against ωB97M-V": {"on_each_member's_sign": {"agree": 2, "disagree": 0}, "on_each_pair's_order": {"agree": 1, "disagree": 0}, "mean_difference": 1.3, "mean_absolute_difference_as_percent_of_the_mean_size": 8.0, "mean_absolute_difference_in_changes_between_members_as_percent_of_their_mean_size": 14.0}}}, {"quantity": "the product's shortest bond from the centre to that ligand, in Å", "methods_and_checks": ["B3LYP-D4 in C-PCM water, with no outer waters. Each species' form was chosen by ωB97M-V, allowing for outer waters, and so needn't be its lowest without them, or in another method."], "members": [{"member": "n = 1", "note": "In [Cu(C₂O₄)(H₂O)₄].", "B3LYP-D4": 1.967}, {"member": "n = 2", "note": "In [Cu(C₂O₄)₂(H₂O)]²⁻.", "B3LYP-D4": 1.974}]}]}